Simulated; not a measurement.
{"formula": "HgCd2O3", "space_group": "R-3m", "property": "a calculation that gave no result", "of": {"calculation": "the electrons' response", "settings": {"functional": "hse06"}}, "method": {"name": "the electrons' response in HSE06, for the crystal as relaxed in r²SCAN", "program": "dft"}, "notes": ["The remaining notes are on the crystal's structure and ground state.", "The gap of an oxide of Zn, Cd, In or tetravalent Sn in r²SCAN is often half the real one."], "structure": {"cell": {"a": 3.42, "c": 26.828}, "sites": [["Hg", "3a", 0, 0, 0], ["Cd", "6c", 0, 0, 0.216], ["O", "3b", 0, 0, 0.5], ["O", "6c", 0, 0, 0.0736]], "relaxed_in": "r²SCAN", "starting_structure": "a calculated one from the Alexandria database"}, "ground_state": {"method": "r²SCAN", "program": "dft", "energy_above_hull_meV_per_atom": 7, "magnetic_order": "none"}, "notes_on_the_results": {"notes": ["It was stopped before it finished."]}, "run_times": {"this_calculation": ["HSE06 single point (6 atoms, 100 k-points): 7.8 min on 16 vCPUs (Intel Xeon).", "HSE06 DFPT permittivity and Born charges with their ground state (6 atoms, 100 k-points): 8.8 min on 16 vCPUs (AMD EPYC).", "HSE06 DFPT permittivity and Born charges with their ground state, unfinished (6 atoms, 432 k-points): 5.0 h on 16 vCPUs (Intel Xeon).", "Together these used 84 vCPU-hours."]}}